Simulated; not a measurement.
{"formula": "ZnMnSnO4", "space_group": "P4_122", "property": "electric field gradients and quadrupole couplings", "method": {"name": "r²SCAN+U (U = 1.7 eV on Mn)", "program": "dft", "known_error": "In our tests on 74 crystals, none a known magnet or with a U, 83 quadrupole couplings lay typically 10% from the measured ones, but small ones can be far off, and in four salts with nearly degenerate d orbitals Fe's Mössbauer splittings were mostly 1.6 to 3 times too large."}, "notes": ["The gradients are for atoms at rest. Vzz is the tensor's principal value of largest size. A coupling is the size of eQVzz/h, for the isotope's tabulated quadrupole moment Q (Stone, IAEA, INDC(NDS)-0833, 2021). A site's number counts its element's sites in the structure's order.", "Spin–orbit coupling is left out, which can move the gradients at and beside Sn. In our tests it moved some heavy elements' by next to nothing, and Bi's in Bi₂Se₃ by over half.", "The gradients are those of the magnetic state, whose order, uneven filling of the orbitals or slight distortion can give a site a gradient or an asymmetry that the structure's symmetry forbids. Where it makes a site's atoms differ, the largest is given. An NQR line leaves out the hyperfine field of that order, which would split it.", "The remaining notes are on the crystal's structure and ground state.", "In our tests on oxides of divalent Mn or Ni, the gap in r²SCAN with a U was mostly too narrow, by up to 1.8 eV.", "r²SCAN+U can choose the wrong magnetic order, or give one to a crystal that really has none."], "caution": "Some of these results are doubtful; see the notes after them.", "structure": {"cell": {"a": 6.194, "c": 8.749}, "sites": [["Zn", "4a", 0, 0.2484, 0], ["Mn", "4b", 0.5, 0.248, 0], ["Sn", "4c", 0.2461, 0.2461, 0.375], ["O", "8d", 0.011, 0.2442, 0.7595], ["O", "8d", 0.2447, 0.4892, 0.9986]], "relaxed_in": "r²SCAN+U (U = 1.7 eV on Mn)", "starting_structure": "a calculated one from the Open Quantum Materials Database"}, "values": {"sites": {"Zn": {"Vzz_1e21_V_per_m2": 1.44, "asymmetry": 0.07, "isotope": "67Zn", "quadrupole_coupling_size_MHz": 4.24, "highest_NQR_line_MHz": 1.27}, "Mn": {"Vzz_1e21_V_per_m2": 0.99, "asymmetry": 0.2, "Vzz_axis": "at 57° to its shortest bond (to O)", "isotope": "55Mn", "quadrupole_coupling_size_MHz": 7.88, "highest_NQR_line_MHz": 2.34}, "Sn": {"Vzz_1e21_V_per_m2": -0.22, "asymmetry": 0.91}, "O1": {"Vzz_1e21_V_per_m2": 9.26, "asymmetry": 0.13, "isotope": "17O", "quadrupole_coupling_size_MHz": 5.73, "highest_NQR_line_MHz": 1.71}, "O2": {"Vzz_1e21_V_per_m2": 9.46, "asymmetry": 0.09, "isotope": "17O", "quadrupole_coupling_size_MHz": 5.85, "highest_NQR_line_MHz": 1.75}}}, "ground_state": {"method": "r²SCAN+U", "program": "dft", "energy_above_hull_meV_per_atom": 98, "magnetic_order": "antiferromagnetic"}, "notes_on_the_results": {"notes": ["By Löwdin's projections, Mn's d orbitals hold 5.23 electrons, and dxy + dx²−y² − (dxz + dyz)/2 − dz² is +0.01, with z along the axis of Vzz. These counts move charge from anions to cations, so they compare only between sites with like neighbours, and to about 0.03 electron. A positive imbalance makes Vzz more positive, but uneven p orbitals, which aren't counted, often outweigh it.", "Where the asymmetry is near 1, Vzz's sign and axis say little.", "The remaining notes are on the crystal's structure and ground state.", "The crystal lies 98 meV per atom above another structure of this formula, one from OQMD in space group P4_122 too but with its atoms arranged differently.", "The electrons with a U may settle in several states, and this is the lowest that a search found in this cell.", "The ground state's band edges weren't searched for again with spin–orbit coupling, so its gap with that may be too wide."]}, "run_times": {"this_property": ["r²SCAN+U single point with electric field gradients (56 atoms, 128 k-points, spin-polarised): 4.8 min on 16 vCPUs (Intel Xeon).", "r²SCAN+U single point (56 atoms, 128 k-points, spin-polarised): 6.8 min on 16 vCPUs (Intel Xeon).", "Together these used 3.1 vCPU-hours."]}}